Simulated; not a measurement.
{"formula": "LaMg2Ni9", "space_group": "R-3m", "property": "Raman spectrum", "method": {"name": "harmonic modes at Γ, from force constants by displacements in r²SCAN", "program": "The DFT code, with our own scripts for the modes and their symmetries", "known_error": "In our tests on 8 metals, half of 23 measured Raman lines were met within 2.1%, but three were 13 to 15% off."}, "notes": ["The lines' areas aren't calculated.", "Scattering by magnons is left out.", "The k-points can move a metal's low modes far: in our tests a denser mesh raised one by half in one metal, and made a large imaginary one real in another."], "caution": "Some of these results are doubtful; see the notes after them.", "values": {"lines_allowed_by_symmetry": 9, "strongest_line_cm-1": null, "strongest_line_percent_of_area": null, "strongest_line_efficiency_1e-9_per_cm_per_sr": null, "total_efficiency_1e-9_per_cm_per_sr": null, "lines": [{"frequency_cm-1": 105, "symmetry": "Eg", "kinetic_energy_and_motion": "Ni 99%"}, {"frequency_cm-1": 120, "symmetry": "Eg", "kinetic_energy_and_motion": "Ni 100%"}, {"frequency_cm-1": 191, "symmetry": "A1g", "kinetic_energy_and_motion": "Ni 98%"}, {"frequency_cm-1": 206, "symmetry": "Eg", "kinetic_energy_and_motion": "Ni 96%"}, {"frequency_cm-1": 207, "symmetry": "A1g", "kinetic_energy_and_motion": "Ni 100%"}, {"frequency_cm-1": 230, "symmetry": "Eg", "kinetic_energy_and_motion": "Ni 97%"}, {"frequency_cm-1": 247, "symmetry": "A1g", "kinetic_energy_and_motion": "Mg 97%"}, {"frequency_cm-1": 271, "symmetry": "Eg", "kinetic_energy_and_motion": "Mg 92%"}, {"frequency_cm-1": 311, "symmetry": "A1g", "kinetic_energy_and_motion": "Ni 99%"}], "optical_modes_by_where_symmetry_allows_them": {"Raman": "4A1g + 5Eg", "infrared": "5A2u + 6Eu", "neither Raman nor infrared": "A1u + A2g"}}, "structure": {"cell": {"a": 4.866, "c": 23.522}, "sites": [["La", "3a", 0, 0, 0], ["Mg", "6c", 0, 0, 0.1451], ["Ni", "3b", 0, 0, 0.5], ["Ni", "6c", 0, 0, 0.3337], ["Ni", "18h", 0.1652, 0.8348, 0.248]], "relaxed_in": "r²SCAN", "starting_structure": "a measured one from the Crystallography Open Database"}, "ground_state": {"method": "r²SCAN", "program": "dft", "energy_above_hull_meV_per_atom": 8, "magnetic_order": "ferromagnetic"}, "notes_on_the_results": {"notes": ["In r²SCAN the crystal has no gap, so any laser would be in resonance.", "A separate calculation of its harmonic spectrum, by frozen waves, found no imaginary mode at its own wavevectors.", "The remaining notes are on the crystal's structure and ground state.", "DFT often gives a metal weak moments that the real one lacks, so this one's may not be real."]}, "run_times": {"this_property": ["r²SCAN finite-difference Γ-point phonons with their ground state (12 atoms, 500 k-points, spin-polarised): 14 min on 16 vCPUs (AMD EPYC)."]}}